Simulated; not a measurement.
{"formula": "KYGeS4", "space_group": "P2_1", "property": "band gap", "method": {"name": "HSE06, without phonons or spin–orbit coupling, but for the values that name the coupling", "program": "dft", "known_error": "In our tests on 150 semiconductors to which it gave 1 to 4 eV, HSE06 missed the measured gap by 0.3 eV on average, and was up to about 1 eV too narrow in ionic ones."}, "notes": ["Coordinates of k are in the reciprocal axes of the conventional cell."], "values": {"band_gap_eV": 3.45, "gap_type": "indirect", "valence_top_at": "Γ", "conduction_bottom_at": "zone-boundary point k = (0.5, 0, 0)", "least_direct_gap_eV": 3.54, "least_direct_gap_at": "Γ", "band_gap_with_spin_orbit_eV": 3.44}, "measured": ["Measured: band gap 3.15 eV."], "structure": {"cell": {"a": 6.462, "b": 6.639, "c": 8.515, "beta": 107.81}, "sites": [["K", "2a", 0.2393, 0, 0.4375], ["Y", "2a", 0.2698, 0.0158, 0.9476], ["Ge", "2a", 0.2782, 0.4812, 0.1777], ["S", "2a", 0.0667, 0.4173, 0.9247], ["S", "2a", 0.0764, 0.4787, 0.3411], ["S", "2a", 0.4717, 0.7417, 0.7773], ["S", "2a", 0.4859, 0.752, 0.2057]], "relaxed_in": "r²SCAN+rVV10", "starting_structure": "a calculated one from the Materials Project"}, "ground_state": {"method": "r²SCAN+rVV10", "program": "dft", "energy_above_hull_meV_per_atom": 0, "band_gap_eV": 2.8, "magnetic_order": "none"}, "notes_on_the_results": {"notes": ["The gap with spin–orbit coupling is HSE06's, less the 0.01 eV that the coupling takes from the gap in r²SCAN on this structure."]}, "run_times": {"this_property": ["HSE06 single point with band energies (14 atoms, 30 k-points, bands at 7 k-points): 45 s on 16 vCPUs (AMD EPYC).", "r²SCAN single point (14 atoms, 30 k-points): 14 s on 4 vCPUs (AMD EPYC).", "r²SCAN single point (14 atoms, 120 k-points): 9 s on 16 vCPUs (AMD EPYC).", "r²SCAN single point with band energies (14 atoms, 30 k-points, bands at 75 k-points): 16 s on 16 vCPUs (AMD EPYC).", "r²SCAN single point with band energies (14 atoms, 30 k-points, bands at 20 k-points): 19 s on 4 vCPUs (AMD EPYC).", "r²SCAN+SOC single point with band energies (14 atoms, 30 k-points, with a search for the band edges over many further k-points): 77 s on 16 vCPUs (AMD EPYC).", "Together these used 41 vCPU-minutes.", "Of these, the runs added for a study of the band edges with spin–orbit coupling (methods run: r²SCAN, r²SCAN+SOC) used 29 vCPU-minutes.", "A calculation may also rest on runs that weren't added for it."]}}